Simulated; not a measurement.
{"formula": "C14H18F2N6O6", "space_group": "P-1", "property": "Bader charges", "method": {"name": "r²SCAN+rVV10, with Bader's analysis of the density", "program": "our DFT code", "known_error": "In our tests on over 100 crystals, our DFT code's and VASP's mean charges of an element differed by 0.01 e in the median, and by about 0.3 e at most, in perchlorates, where our DFT code's match a calculation with all the electrons."}, "notes": ["Sites are numbered by element in the order of the structure's list, and are given only where an element's atoms differ by 0.05 e or more.", "A Bader charge is not an oxidation state: in a salt it's usually smaller, and in an alloy it also counts how the atoms share the space.", "Our own script averages the atoms' charges, and gives any maximum of the density on a bond between two like atoms of a non-metal or metalloid to those atoms.", "The remaining notes are on the crystal's structure and ground state.", "In a crystal of molecules, the gap in r²SCAN+rVV10 was typically 35 to 45% narrower than by G₀W₀ in our tests."], "structure": {"cell": {"a": 5.125, "b": 6.499, "c": 12.672, "alpha": 86.97, "beta": 81.31, "gamma": 74.12}, "sites": [["C", "2i", -0.0028, 0.2786, 0.2797], ["C", "2i", 0.0099, 0.7837, 0.1595], ["C", "2i", 0.1131, 0.1933, 0.4823], ["C", "2i", 0.1951, 0.6302, 0.6311], ["C", "2i", 0.2176, 0.7471, 0.0604], ["C", "2i", 0.2418, 0.1457, 0.2944], ["C", "2i", 0.3781, 0.5119, 0.0439], ["H", "2i", -0.0083, 0.7682, 0.3152], ["H", "2i", 0.1138, 0.8098, -0.0081], ["H", "2i", 0.3631, 0.8397, 0.0683], ["H", "2i", 0.2433, 0.4201, 0.0233], ["H", "2i", 0.3994, 0.0684, 0.231], ["H", "2i", 0.4202, 0.5663, 0.4177], ["H", "2i", 0.4858, 0.0052, 0.4089], ["H", "2i", 0.48, 0.453, 0.7195], ["H", "2i", 0.5497, 0.5573, 0.8818], ["O", "2i", 0.1253, 0.7253, 0.2475], ["O", "2i", 0.1848, 0.149, 0.5737], ["O", "2i", 0.236, 0.1395, 0.8389], ["N", "2i", 0.1332, 0.6775, 0.532], ["N", "2i", 0.2967, 0.1029, 0.3958], ["N", "2i", 0.4357, 0.4996, 0.6456], ["F", "2i", 0.0726, 0.6715, 0.8188]], "relaxed_in": "r²SCAN+rVV10", "starting_structure": "a measured one from the Crystallography Open Database"}, "values": {"mean_charges_e": {"C": 0.85, "H": 0.28, "O": -1.26, "N": -1.32, "F": -0.69}, "charges_of_unlike_sites_e": {"C1": 0.54, "C2": 1.65, "C3": 1.94, "C4": 1.23, "C5": 0.0, "C6": 0.53, "C7": 0.04, "H1": 0.66, "H2": 0.05, "H3": 0.06, "H4": 0.02, "H5": 0.19, "H6": 0.51, "H7": 0.54, "H8": 0.48, "H9": 0.0}, "mean_basin_volumes_Å3": {"C": 7.1, "H": 4.5, "O": 16.6, "N": 14.4, "F": 15.2}}, "ground_state": {"method": "r²SCAN+rVV10", "program": "our DFT code", "energy_above_hull_meV_per_atom": 184, "magnetic_order": "none"}, "notes_on_the_results": {"notes": ["The remaining notes are on the crystal's structure and ground state.", "Its volume ends 5% smaller than in the measured structure from which it began. The calculation leaves out thermal and zero-point expansion."]}, "run_times": {"this_property": ["Our DFT code, r²SCAN+rVV10 single point with Bader charges (46 atoms, 120 k-points): 30 s on 16 vCPUs (Intel Xeon)."]}}